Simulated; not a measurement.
{"formula": "CsPbScI6", "space_group": "P312", "property": "relaxed structure and formation energy", "method": {"name": "r²SCAN+rVV10", "program": "dft"}, "notes": ["A learned potential took the relaxation's first steps, and DFT finished it. No distortion of lower symmetry was looked for, except any that an order of spins or orbitals brings, so the crystal may be unstable against one.", "The values with spin–orbit coupling rest on a further run, with no atom moved. All the others leave it out. In our tests on four compounds of Pb, formation energies lay 0.12 eV per atom below measured enthalpies on average without the coupling, and 0.03 below with it.", "The hull is built from a list of measured and predicted phases of these elements, in the same method. Most of those were relaxed by a learned potential and then loosely by DFT, which in a few left the potential's cell as it was.", "In our tests the cohesive energies of 22 transition metals missed by 0.4 eV per atom on average, and a compound carries its elements' errors in proportion.", "Without spin–orbit coupling, which lowers free atoms of Tl, Pb, Bi and Po, the cohesive energy is too high.", "The formation energy is relative to bcc Cs, fcc Pb, hcp Sc (ferromagnetic in r²SCAN+rVV10, unlike the real metal; the moments lower that metal by about 40 meV per Sc atom) and solid I₂.", "Our list of phases has no other structure of this formula, so none was compared.", "The gap of a halide in r²SCAN+rVV10 is typically 25 to 35% too narrow, by our tests.", "With spin–orbit coupling a gap in r²SCAN+rVV10 is usually too narrow, so it needn't be nearer the real one than the gap without."], "structure": {"cell": {"a": 7.948, "c": 8.059}, "sites": [["Cs", "1a", 0, 0, 0], ["Pb", "1d", "1/3", "2/3", 0.5], ["Sc", "1f", "2/3", "1/3", 0.5], ["I", "6l", 0.3859, 0.0295, 0.714]], "relaxed_in": "r²SCAN+rVV10", "before_relaxation": {"source": "a calculated one from the Alexandria database", "space_group": "P312", "cell": {"a": 8.053, "c": 8.438}, "sites": [["Cs", "1a", 0, 0, 0], ["Pb", "1d", "1/3", "2/3", 0.5], ["Sc", "1f", "2/3", "1/3", 0.5], ["I", "6l", 0.3866, 0.0311, 0.7046]]}}, "values": {"formation_energy_eV_per_atom": -1.244, "energy_above_hull_meV_per_atom": 62, "cohesive_energy_eV_per_atom": 3.11, "band_gap_eV": 2.69, "gap_is_direct": false, "least_direct_gap_eV": 2.73, "density_g_per_cm3": 4.32, "volume_Å3_per_atom": 48.99, "magnetic_order": "none", "formation_energy_with_spin_orbit_eV_per_atom": -1.203, "band_gap_with_spin_orbit_eV": 2.38, "least_direct_gap_with_spin_orbit_eV": 2.4, "dimensions_of_bonding": 3, "is_polar": false, "nearest_neighbours_Å": {"Sc–I": 2.9, "Pb–I": 3.2, "Cs–I": 3.75}, "neighbours": {"Cs": "6 I at 3.75 Å [CsI₆ octahedron, angles 86 to 98°]", "Pb": "6 I at 3.20 Å [PbI₆ octahedron, angles 78 to 96°]", "Sc": "6 I at 2.90 Å [ScI₆ octahedron, angles 88 to 96°]", "I": "1 Sc at 2.90 Å, 1 Pb at 3.20 Å (Sc–I–Pb 97°) and 1 Cs at 3.75 Å"}, "lowest_mixture_of_other_formulas": [{"formula": "Cs3Sc2I9", "space_group": "P6_3/mmc", "share_of_atoms": 0.518, "formation_energy_eV_per_atom": -1.636, "structure_is_from": "the Materials Project"}, {"formula": "PbI2", "space_group": "P6_3mc", "share_of_atoms": 0.333, "formation_energy_eV_per_atom": -0.732, "structure_is_from": "the Materials Project"}, {"formula": "ScI3", "space_group": "R-3", "share_of_atoms": 0.148, "formation_energy_eV_per_atom": -1.437, "structure_is_by_analogy": true}], "energy_above_that_mixture_meV_per_atom": 62}, "notes_on_the_results": {"notes": ["Through its 6 I, Pb shares edges with 3 Sc. Through its 6 I, Sc shares edges with 3 Pb. That count leaves out Cs.", "No moments survive from a start with parallel spins.", "The band gap is indirect, from a point near k = (0.33, 0.33, 0.33) to a point near k = (0.49, −0.24, 0.06). The least direct gap lies at a point near k = (0.2, 0.2, 0.32). Here k is in the reciprocal axes of the conventional cell."], "on_the_method": {"known_error": "On compounds with a large volume per atom in our tests, it missed measured formation enthalpies by 0.06 eV per atom and volumes by 1.7% on average. Its competing phases and elements may have used any of our builds. Put on one zero, their energies agreed within 0.13 meV per atom in nine of ten, but about one magnetic run in fifty ended in another state."}}, "run_times": {"relaxation_and_ground_state": ["The learned potential PET-MAD, first guess at the structure, which DFT may not use (9 atoms): 10 s on 4 vCPUs (Intel Xeon).", "r²SCAN+rVV10 single point, 2 runs (9 atoms, 3×3×3 k-mesh): 15 s and 28 s (spin-polarised) on 4 vCPUs (Intel Xeon).", "r²SCAN+rVV10 relaxation, 2 runs (9 atoms, 3×3×3 k-mesh): 13 s (2 steps) and 42 s (9 steps) on 4 vCPUs.", "r²SCAN+rVV10 relaxation (9 atoms, 5×5×5 k-mesh, 2 steps): 10 s on 16 vCPUs (Intel Xeon).", "r²SCAN+rVV10 single point with band energies (9 atoms, 3×3×3 k-mesh, bands at 39 k-points): 10 s on 16 vCPUs (Intel Xeon).", "r²SCAN+rVV10 single point with band energies, 2 runs (9 atoms, 3×3×3 k-mesh): 13 s (bands at 12 k-points) and 21 s (bands at 31 k-points) on 4 vCPUs (AMD EPYC).", "r²SCAN+rVV10+SOC single point with band energies, 2 runs (9 atoms, 3×3×3 k-mesh): 19 s (with a search for the band edges over many further k-points) and 25 s (bands at 13 k-points) on 16 vCPUs (Intel Xeon).", "Together these used 27 vCPU-minutes."]}}